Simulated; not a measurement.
{"material": "AlN with Ca on 8.33% of the cation sites and Hf on 8.33% of the cation sites, as a (0001) film at +2% biaxial strain", "series": ["AlN with 4 X on cation sites and 4 Hf on cation sites, in a cell of 48 formula units, as a film at +2% strain: the element X changes", "AlN with 4 Ca on cation sites and 4 X on cation sites, in a cell of 48 formula units, as a film at +2% strain: the element X changes", "AlN with 4 Ca on cation sites and 4 Hf on cation sites, in a cell of 48 formula units, as a film: the strain changes", "AlN with n Ca on cation sites and n Hf on cation sites, in a cell of 48 formula units, as a film at +2% strain: the number n changes"], "method": "Plane-wave PAW DFT in our DFT code, with static nuclei, in a neutral periodic cell of 48 formula units, Al40Ca4Hf4N48. Structures were searched with the learned potential PET-MAD, which also proposed the steps, and relaxed on r²SCAN+rVV10's forces at the k-point (¼, ¼, ¼). Values in r²SCAN, PBEsol and LDA are each relaxed again in that functional, on its own lattice, and HSE06's are single points on the r²SCAN+rVV10 structures. Energies, gaps and charges are taken on four k-points that include Γ, after a search for lower electronic states, which also tries spin in the main method, and in the others if the gap is narrow. A gap is between the last filled and the first empty level there, a defect's included. The smooth cutoff is centred at 570 eV, or 510 eV in HSE06. The film is a bulk cell with no surfaces, whose plane is held at this strain from the same composition's stress-free wurtzite phase (positive is tensile). Its height is free. The cations are in one fixed quasi-random arrangement. Coordinations are Hoppe's effective ones, with their weighted bond lengths. The dopants' and vacancies' sites aren't searched again in the reversed state, so it can differ in energy. Uniform reversal is a climbing elastic band on which the columns of atoms along c are held in step. The atoms are otherwise free. A barrier is its top over the starting state. That top wasn't tested for a second unstable direction, so a lower way may lie beside it. The polarisation is half the charge that a reversal moves along c, by Berry phases. Those phases, and the images' and the reversed state's energies, are at (¼, ¼, ¼). The steepest slope is the field along c at which the band's own path would run downhill throughout. Nothing is relaxed in a field, so it only estimates the intrinsic coercive field. Real films switch by nuclei and moving walls, at lower fields. The free path holds no atoms, and its barrier depends on the cell's size. It was searched with PET-MAD, on which its way between the saddles rests. The other methods have only the saddle that is highest in the main one.", "known_errors": ["The checks against measurements give mean differences, for r²SCAN+rVV10 unless another method is named. Our marks were set beforehand. A value's is in brackets, and changes between compositions or stresses have to be within 50% of their size, with 80% going the right way.", "The polarisation, against the remanent one of AlScN, AlBN, AlYN, AlGdN, GaScN and ZnMgO films: 7% off on 15 values (mark 10%); the changes are 37% off; 6 of 6 go the right way. This met our marks.", "The steepest slope of a uniform reversal's energy against its polarisation, in stress-free cells, against alloy films' coercive fields: 4.0 times as large on 9 values (mark 50%). This missed our marks. In clamped AlScN it's 6 times. Films switch by nuclei and moving walls.", "That slope's relative changes, against those of coercive fields: the changes are 39% off; 12 of 14 go the right way. This met our marks.", "Barriers have no measured values. Other dopants weren't checked, nor the effects of vacancies.", "VASP's r²SCAN+rVV10 differs by 1% on 6 barriers (of 228 meV per formula unit on average).", "In undoped crystals, on 24 barriers (of 409 meV per formula unit on average), the differences from the RPA are 3% for r²SCAN+rVV10, 4% for r²SCAN, 8% for PBEsol, 4% for LDA and 2% for HSE06.", "The free path is searched twice, the second time harder, and the lower sound one is kept. ", "Our DFT code warns that the Berry phases' mesh is coarse, but 2×2×4 k-points changed 7 polarisations by 0.2% at most.", "Another quasi-random arrangement of the dopants changed 12 uniform barriers by 4% on average, and 19 meV per formula unit at most."], "starting_state": {"r²SCAN+rVV10": {"a_A": 3.267, "c_A": 4.958, "c_over_a": 1.517, "mean_u": 0.3942, "least_and_most_buckling_of_a_column_A": [0.19, 0.62], "volume_per_cation_site_A3": 22.91, "by_element": {"Al": {"coordination": 3.9, "bond_A": 1.917, "bader_charge_e": 2.49}, "Ca": {"coordination": 4.1, "bond_A": 2.275, "bader_charge_e": 1.44}, "Hf": {"coordination": 4.1, "bond_A": 2.068, "bader_charge_e": 2.35}, "N": {"coordination": 3.7, "bond_A": 1.934, "bader_charge_e": -2.39}}, "mean_stress_in_the_plane_GPa": 6.9}, "gap_eV": {"r²SCAN+rVV10": 2.91, "HSE06": 3.72}}, "uniform_reversal": {"by the layered hexagonal structure": {"motion": "Each buckled layer flattens, and buckles the other way.", "barrier_meV_per_formula_unit": {"r²SCAN+rVV10": 236.2, "r²SCAN": 243.9, "PBEsol": 197.6, "LDA": 196.1, "HSE06": 237.0}, "polarisation_uC_per_cm2": {"r²SCAN+rVV10": 111.6, "r²SCAN": 111.8, "PBEsol": 109.7, "LDA": 110.7}, "steepest_slope_as_a_field_there_and_back_MV_per_cm": {"r²SCAN+rVV10": [23.4, 22.5], "r²SCAN": [24.0, 23.0], "PBEsol": [20.1, 19.2], "LDA": [20.3, 19.5]}, "reversed_state's_energy_meV_per_formula_unit": {"r²SCAN+rVV10": 12.3, "r²SCAN": 12.4, "PBEsol": 11.5, "LDA": 11.2}, "r²SCAN+rVV10": {"anions'_mean_travel_against_the_cations_A": 1.043, "effective_charge_of_an_anion_over_that_travel_e": -3.06, "images": {"charge_switched_uC_per_cm2": [0.0, 7.2, 17.2, 30.9, 51.1, 79.0, 112.4, 141.3, 168.9, 190.2, 204.6, 215.1, 223.1], "energy_meV_per_formula_unit": [0.0, 11.2, 41.8, 87.6, 147.9, 208.7, 236.1, 215.7, 160.8, 100.3, 54.1, 23.5, 12.3], "largest_force_left_eV_per_A": 0.04}}, "top": {"r²SCAN+rVV10": {"a_A": 3.267, "c_A": 4.437, "c_over_a": 1.358, "mean_u": 0.5005, "least_and_most_buckling_of_a_column_A": [-0.01, 0.02], "volume_per_cation_site_A3": 20.5, "by_element": {"Al": {"coordination": 3.8, "bond_A": 1.887, "bader_charge_e": 2.52}, "Ca": {"coordination": 4.8, "bond_A": 2.189, "bader_charge_e": 1.37}, "Hf": {"coordination": 4.6, "bond_A": 2.055, "bader_charge_e": 2.35}, "N": {"coordination": 3.7, "bond_A": 1.909, "bader_charge_e": -2.4}}, "mean_stress_in_the_plane_GPa": -15.9}, "gap_eV": {"r²SCAN+rVV10": 2.2, "HSE06": 2.94}}}}, "lowest_free_path_found": {"search": "PET-MAD relaxed 10 paths, towards 1 reversed state. The one that was kept, by its r²SCAN+rVV10 top, began as the route by the layered hexagonal structure, taken by single columns. It has 20 high summits in PET-MAD, of which r²SCAN+rVV10 refined 2.", "barrier_meV_per_formula_unit": {"r²SCAN+rVV10": 63.4, "r²SCAN": 61.1, "PBEsol": 60.3, "LDA": 62.4, "HSE06": 60.7}, "r²SCAN+rVV10": {"barrier_eV_per_cell": 3.04, "barrier_over_the_lowest_uniform_one": 0.27, "columns_at_the_top": {"under a fifth of the way": 9, "on their way": 1, "over four fifths of the way": 14}}, "top": {"r²SCAN+rVV10": {"a_A": 3.267, "c_A": 4.983, "c_over_a": 1.525, "mean_u": 0.5182, "least_and_most_buckling_of_a_column_A": [-0.64, 0.62], "volume_per_cation_site_A3": 23.03, "by_element": {"Al": {"coordination": 3.9, "bond_A": 1.909, "bader_charge_e": 2.49}, "Ca": {"coordination": 4.2, "bond_A": 2.277, "bader_charge_e": 1.44}, "Hf": {"coordination": 4.1, "bond_A": 2.069, "bader_charge_e": 2.35}, "N": {"coordination": 3.7, "bond_A": 1.926, "bader_charge_e": -2.39}}, "mean_stress_in_the_plane_GPa": 4.9}, "gap_eV": {"r²SCAN+rVV10": 3.0, "HSE06": 3.78}}}, "changes": {"from": "AlN with Ca on 8.33% of the cation sites and Hf on 8.33% of the cation sites, as a (0001) film at 0% biaxial strain", "the barrier to uniform reversal by the layered hexagonal structure, in meV per formula unit": {"r²SCAN+rVV10": -128.1, "r²SCAN": -125.8, "PBEsol": -124.3, "LDA": -129.4, "HSE06": -126.0, "methods_agree_on_the_sign": "yes"}, "the barrier on the lowest free path found, in meV per formula unit": {"r²SCAN+rVV10": -10.7, "r²SCAN": -9.8, "PBEsol": -10.8, "LDA": -11.6, "HSE06": -9.7, "methods_agree_on_the_sign": "yes"}, "the polarisation that reverses by the layered hexagonal structure, in μC/cm²": {"r²SCAN+rVV10": -11.1, "r²SCAN": -10.8, "PBEsol": -11.8, "LDA": -12.5, "methods_agree_on_the_sign": "yes"}}, "r²SCAN+rVV10_structure_at_the_top_by_the_layered_hexagonal_structure": {"cell_A": [[9.801, 0.0, 0.0], [0.0, 11.317, 0.0], [0.0, 0.0, 8.873]], "fractional_positions": {"Al": "0.0027 0.0003 0.9741; 0.1622 0.2452 0.9751; 0.9985 0.1630 0.2209; 0.1627 0.4104 0.2109; 0.9943 0.0001 0.4723; 0.1562 0.2489 0.4704; 0.9968 0.1651 0.7252; 0.1563 0.4053 0.7334; 0.0040 0.5022 0.9636; 0.1601 0.7576 0.9588; 0.0038 0.6705 0.2215; 0.1631 0.9228 0.2254; 0.9964 0.5023 0.4838; 0.1573 0.7532 0.4881; 0.9973 0.6660 0.7255; 0.1591 0.9238 0.7207; 0.3274 0.9998 0.9735; 0.4980 0.2476 0.9751; 0.3298 0.1708 0.2183; 0.4998 0.4075 0.2174; 0.5052 0.2465 0.4716; 0.3275 0.1647 0.7282; 0.3307 0.4933 0.9648; 0.5002 0.7518 0.9522; 0.4978 0.9261 0.2255; 0.5074 0.7536 0.4954; 0.5029 0.9249 0.7216; 0.8346 0.2518 0.9623; 0.6665 0.1641 0.2223; 0.6735 0.9983 0.4738; 0.8325 0.2466 0.4840; 0.6686 0.1615 0.7247; 0.8404 0.4170 0.7248; 0.6691 0.5019 0.9576; 0.8422 0.7491 0.9632; 0.8386 0.9199 0.2210; 0.6735 0.5019 0.4917; 0.8398 0.7542 0.4844; 0.6786 0.6735 0.7242; 0.8383 0.9180 0.7261", "Ca": "0.3318 0.0082 0.4739; 0.5122 0.4041 0.7296; 0.3306 0.6701 0.7257; 0.6677 0.9997 0.9736", "Hf": "0.3279 0.6680 0.2194; 0.3284 0.4844 0.4814; 0.8372 0.4139 0.2231; 0.6692 0.6729 0.2242", "N": "0.9994 0.0036 0.2231; 0.1584 0.2482 0.2152; 0.9962 0.1648 0.4754; 0.1431 0.4088 0.4686; 0.9968 0.0049 0.7241; 0.1596 0.2446 0.7310; 0.9947 0.1662 0.9716; 0.1632 0.4132 0.9759; 0.0119 0.5083 0.2212; 0.1568 0.7593 0.2200; 0.9989 0.6633 0.4765; 0.1448 0.9095 0.4701; 0.0019 0.4995 0.7271; 0.1426 0.7635 0.7279; 0.0021 0.6635 0.9714; 0.1634 0.9194 0.9774; 0.3298 0.0053 0.2129; 0.5007 0.2447 0.2218; 0.3289 0.2008 0.4688; 0.5195 0.4123 0.4620; 0.3272 0.9995 0.7361; 0.4990 0.2193 0.7249; 0.3298 0.1694 0.9783; 0.5005 0.4186 0.9857; 0.3302 0.4847 0.2246; 0.4978 0.7635 0.2251; 0.3323 0.6705 0.4680; 0.5183 0.9099 0.4748; 0.3141 0.4819 0.7175; 0.5244 0.7602 0.7238; 0.3314 0.6617 0.9790; 0.4780 0.9070 0.9730; 0.6699 0.9994 0.2353; 0.8347 0.2400 0.2274; 0.6699 0.1660 0.4708; 0.8349 0.4163 0.4759; 0.6752 0.9997 0.7116; 0.8327 0.2530 0.7201; 0.6692 0.1898 0.9765; 0.8385 0.4188 0.9727; 0.6578 0.4963 0.2208; 0.8471 0.7557 0.2274; 0.6725 0.6660 0.4748; 0.8363 0.9153 0.4726; 0.6932 0.5138 0.7285; 0.8389 0.7527 0.7208; 0.6707 0.6693 0.9736; 0.8564 0.9047 0.9751"}}, "run_times": ["one route's r²SCAN+rVV10 relaxations and elastic bands in our DFT code, with starts and steps from PET-MAD (96 atoms): 659 s on 8 vCPUs (AMD EPYC 9755).", "a search for paths with PET-MAD, and its r²SCAN+rVV10 saddles in our DFT code, 2 runs (96 atoms): 2,965 to 5,636 s each on 16 vCPUs (AMD EPYC 9755, Intel Xeon 6975P-C).", "r²SCAN+rVV10 single points in our DFT code, with a search for lower electronic states and Bader charges (96 atoms): 453 s on 8 vCPUs (AMD EPYC 9755).", "the phases, bands and saddle relaxed again in r²SCAN, in our DFT code, with steps from PET-MAD (96 atoms): 426 s on 8 vCPUs (AMD EPYC 9755).", "r²SCAN single points in our DFT code, with a search for lower electronic states (96 atoms): 178 s on 8 vCPUs (AMD EPYC 9755).", "the phases, bands and saddle relaxed again in PBEsol, in our DFT code, with steps from PET-MAD (96 atoms): 429 s on 8 vCPUs (AMD EPYC 9755).", "PBEsol single points in our DFT code, with a search for lower electronic states (96 atoms): 48 s on 8 vCPUs (AMD EPYC 9755).", "the phases, bands and saddle relaxed again in LDA, in our DFT code, with steps from PET-MAD (96 atoms): 326 s on 8 vCPUs (AMD EPYC 9755).", "LDA single points in our DFT code, with a search for lower electronic states (96 atoms): 55 s on 8 vCPUs (AMD EPYC 9755).", "HSE06 single points in our DFT code, with a search for lower electronic states (96 atoms): 26 s on one H100.", "r²SCAN+rVV10 single points in our DFT code, with a search for lower electronic states and Berry phases (96 atoms): 456 s on 8 vCPUs (AMD EPYC 9755).", "r²SCAN single points in our DFT code, with a search for lower electronic states and Berry phases (96 atoms): 352 s on 8 vCPUs (AMD EPYC 9755).", "PBEsol single points in our DFT code, with a search for lower electronic states and Berry phases (96 atoms): 94 s on 8 vCPUs (AMD EPYC 9755).", "LDA single points in our DFT code, with a search for lower electronic states and Berry phases (96 atoms): 86 s on 8 vCPUs (AMD EPYC 9755)."]}